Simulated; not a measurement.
{"formula": "AuGaTe", "space_group": "P2_1/c", "property": "large polarons", "method": {"name": "r²SCAN+rVV10, by Fröhlich's model and Feynman's solution of it, from the band masses, the Born charges and the vibrations at Γ, with the response to a field in r²SCAN", "program": "dft", "known_error": "In our tests on six simple semiconductors and halides, the electrons' coupling lay within 20% of the value that follows from measurements in five (listed by Devreese, arXiv:cond-mat/0004497) and was half of it in CuCl (whose measured phonon we took from memory), and holes, edges of d or f bands and compounds of Pb, Bi or Po weren't tested."}, "notes": ["Spin–orbit coupling is left out. Where an edge is made of the levels of Au or Te, other than s levels, it can change that carrier's mass severalfold, and the other values change with the mass.", "Masses are in electron masses, at the polar phonons' energy from each band edge, and α is the Fröhlich coupling. The model leaves out short-range forces, which can trap a carrier whatever its α.", "Here k is in the reciprocal vectors of the cell that is given.", "The remaining notes are on the crystal's structure and ground state.", "Without spin–orbit coupling, a narrow gap in r²SCAN+rVV10 of a compound of Sb, Te, Hg or Tl can be too wide as well as too narrow."], "caution": "Some of these results are doubtful; see the notes after them.", "structure": {"cell": {"a": 6.75, "b": 6.588, "c": 7.493, "beta": 115.87}, "sites": [["Au", "4e", 0.2329, 0.238, 0.2467], ["Ga", "4e", 0.1192, 0.6064, 0.7965], ["Te", "4e", 0.3535, 0.6201, 0.1992]], "relaxed_in": "r²SCAN+rVV10", "starting_structure": "a calculated one from the Alexandria database"}, "values": {"electron_frohlich_coupling": 0.149, "electron_polaron_binding_meV": 2.7, "electron_polaron_mass_m_e": 0.14, "hole_frohlich_coupling": 0.22, "hole_polaron_binding_meV": 3.9, "hole_polaron_mass_m_e": 0.25, "mean_longitudinal_polar_phonon_meV": 18}, "ground_state": {"method": "r²SCAN+rVV10", "program": "dft", "energy_above_hull_meV_per_atom": 34, "magnetic_order": "none"}, "notes_on_the_results": {"notes": ["ε∞ is 19.36 and ε₀ is 24.8, and 1/ε∞ − 1/ε₀, as a mean over directions, is 0.0124. The longitudinal polar modes that screen most lie between 9 and 24 meV.", "Electrons, at a point near k = (0.44, 0.4, −0.21): the conductivity mass is 0.14, and α uses ⟨√m⟩² = 0.16. Summed over the polar modes, α is 0.15, and with a mean phonon of 18 meV the length √(ħ/2mω) is 36.8 Å. The polaron is bound by 2.7 meV, and its mass is 0.14. By direction and band, the masses run from about 0.093 to 0.48 or more, so one mass stands for them only roughly. Another valley at Γ, 0.12 eV further from the gap, is left out.", "Holes, at a point near k = (0.33, 0, 0.25): the conductivity mass is 0.24, and α uses ⟨√m⟩² = 0.31. Summed over the polar modes, α is 0.22, and with a mean phonon of 18 meV the length √(ħ/2mω) is 26.2 Å. The polaron is bound by 3.9 meV, and its mass is 0.25. With the band's anisotropy, the coupling is taken to add to the polaron's mass as α = 0.26 would in a round band. By direction and band, the masses run from about 0.11 to 1.4 or more, so one mass stands for them only roughly.", "With so narrow a calculated gap, ε∞ and a light band's mass can be far off, and the polarons' values with them."]}, "run_times": {"this_property": ["r²SCAN+rVV10 finite-difference Γ-point phonons with their ground state (12 atoms, 120 k-points): 2.4 min on 16 vCPUs (AMD EPYC).", "r²SCAN DFPT permittivity and Born charges with their ground state (12 atoms, 120 k-points, 400-point k-mesh for the density and further k-points of its own for the field's response): 2.0 min on 16 vCPUs (AMD EPYC).", "r²SCAN+rVV10 single point with band energies, 3 runs (12 atoms, 72 k-points): from 11 s (bands at 17 k-points) to 45 s (bands at 393 k-points) on 16 vCPUs (Intel Xeon), summing to 87 s.", "r²SCAN+rVV10 single point with band energies, 5 runs (12 atoms, 72 k-points): from 9 s (bands at 1 k-point) to 14 s (bands at 11 k-points) on 4 vCPUs (AMD EPYC), summing to 53 s.", "Together these used 97 vCPU-minutes."]}}